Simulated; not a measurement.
{"formula": "CaGaSb", "space_group": "Cmcm", "property": "orbital make-up of the electronic states", "method": {"name": "r²SCAN+rVV10, with Löwdin's projections of the states", "program": "our DFT code", "known_error": "In our tests on 61 crystals, our DFT code and VASP agreed within 0.05 eV on a centre and 1 point on a share nine times in ten, but another choice of orbitals often changes a share by 10 to 60% of itself, and typically moves a centre by 0.1 eV, or by 0.3 for an early metal's d and 0.7 for a metal's p."}, "notes": ["Our DFT code projects the states on free atoms' orbitals, made orthogonal by Löwdin's method, and our own script averages over energy, so counts and shares are approximate.", "A shell's centre is the mean energy of the middle 80% of its filled states, over all its element's atoms, and its marks are the means around their 10% and 90% points. Its count includes its share of the bonds, so a formally empty shell has one too.", "Energies are from the Fermi level, and states are counted down to −17 eV. A shell may have gaps between its marks, so its centre is a mean and needn't be a level. Weight in a distant band can pull a mark far out, and the centre too.", "Densities of states are of both spins, and are converged to about 5%, except beside narrow peaks and in dips. Those at the Fermi level are averaged over about 0.1 eV, so beside a steep edge they take in its tail.", "The rest of the states lies in shells that aren't named, such as most elements' outer s, or in no orbital, as between the atoms. Most metals' empty p shells aren't projected on, so their neighbours' counts and shares take in part of that weight.", "The empty d shell of Ca is projected on for the shares, and not for the counts.", "The d shell of Ca is wide enough to take in part of the neighbours' states, so its weight at the Fermi level can be too high.", "These states are calculated without spin–orbit coupling, which would split Sb 5p."], "structure": {"cell": {"a": 4.217, "b": 16.481, "c": 4.688}, "sites": [["Ca", "4c", 0, 0.1652, 0.25], ["Ga", "4c", 0, 0.9678, 0.25], ["Sb", "4c", 0, 0.3596, 0.25]], "relaxed_in": "r²SCAN+rVV10", "starting_structure": "a calculated one from the Alexandria database"}, "values": {"filled_shells": {"Ga 4s": {"electrons_per_atom": 1.2, "centre_eV": -7.03, "lower_mark_eV": -10.4, "upper_mark_eV": -3.1}, "Ga 4p": {"electrons_per_atom": 2.2, "centre_eV": null, "lower_mark_eV": null, "upper_mark_eV": -1.5}, "Sb 5s": {"electrons_per_atom": 1.6, "centre_eV": -9.55, "lower_mark_eV": -10.6, "upper_mark_eV": -6.1}, "Sb 5p": {"electrons_per_atom": 4.3, "centre_eV": -2.54, "lower_mark_eV": -5.0, "upper_mark_eV": -1.4}}, "states_at_the_fermi_level_per_eV_per_atom": 0.083, "mean_states_per_eV_per_atom_in_ranges_from_the_fermi_level": {"−1.5 to 0 eV": 0.2, "−0.3 to 0 eV": 0.067, "0 to 0.3 eV": 0.087, "0 to 1.5 eV": 0.38}, "shares_at_the_fermi_level_percent": {"Ga 4p": 27, "Ga 4s": 24, "Sb 5p": 20, "Ca 3d": 20, "the rest": 9}, "states_at_the_fermi_level_per_eV_per_atom_of_its_element": {"Ca 3d": 0.049, "Ga 4s": 0.06, "Ga 4p": 0.067, "Sb 5s": 0.001, "Sb 5p": 0.049}}, "ground_state": {"method": "r²SCAN+rVV10", "program": "our DFT code", "energy_above_hull_meV_per_atom": 0, "magnetic_order": "none"}, "notes_on_the_results": {"notes": ["Part of Ga 4p lies far down, among the s bands, which pull its lower mark down to −9.3 eV, and can pull its centre too, which comes out at −3.84 eV, so neither is given as a value.", "Within 1.5 eV of the Fermi level the density of states, per eV and atom and averaged over about 0.1 eV, is highest (0.59) at the lower end of that range. Within 1.5 eV of the Fermi level it is lowest (0.064) at −0.20 eV."]}, "run_times": {"this_property": ["Our DFT code, r²SCAN+rVV10 single point with density of states, 2 runs (6 atoms, 648 k-points, 3,584-point k-mesh for the density of states): 27 to 29 s each on 16 vCPUs (AMD EPYC).", "Of these, the runs added for the analysis of the shells (methods run: r²SCAN+rVV10) used 7.7 vCPU-minutes.", "Of these, the runs added for the analysis of the Fermi level (methods run: r²SCAN+rVV10) used 7.2 vCPU-minutes.", "A calculation may also rest on runs that weren't added for it."]}}